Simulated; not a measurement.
{"formula": "SnRuIrO6", "space_group": "P4_2nm", "property": "effective masses", "method": {"name": "r²SCAN without spin–orbit coupling or phonons, as the bare bands' conductivity masses, averaged over each edge's carriers at 300 K", "program": "The DFT code and BoltzTraP2 26.3.1"}, "notes": ["A carrier's mass is the harmonic mean over directions.", "The distance to the next band is the least at one k-point, among the states within 0.1 eV of the edge.", "A density-of-states mass is that of one band with both spins which would hold as many carriers.", "Spin–orbit coupling on its heavy atoms can change the masses markedly.", "The moments are held in their order, which a real crystal may have lost at 300 K. Another order, even of nearly the same energy, can halve or double a heavy mass.", "Coordinates of k are in the reciprocal axes of the conventional cell.", "The remaining notes are on the crystal's structure and ground state.", "The magnetic orders were compared without spin–orbit coupling, which is strong on Ru and Ir, and can change which is lowest.", "r²SCAN can choose the wrong magnetic order, or give one to a crystal that really has none."], "caution": "Some of these results are doubtful; see the notes after them.", "structure": {"cell": {"a": 4.582, "c": 9.546}, "sites": [["Sn", "2a", 0, 0, 0], ["Ru", "2a", 0, 0, 0.3319], ["Ir", "2a", 0, 0, 0.6683], ["O", "4c", 0.1855, 0.1855, 0.4994], ["O", "4c", 0.1971, 0.1971, 0.1702], ["O", "4c", 0.1971, 0.1971, 0.8305]], "relaxed_in": "r²SCAN", "starting_structure": "a calculated one from the Alexandria database"}, "values": {"electron_mass_mₑ": 3.8, "electron_masses_by_direction_mₑ": {"in the ab plane": 2.7, "along c": 20}, "electron_density_of_states_mass_mₑ": 6.2, "effective_density_of_conduction_states_at_300_K_per_cm3": 3.9e+20, "conduction_bottom_at": "near k = (0.42, 0.42, 0)", "distance_to_the_next_conduction_band_of_its_spin_eV": 0.0, "distance_to_the_conduction_bottom_of_the_other_spin_eV": 0.06, "hole_mass_mₑ": 2.2, "hole_masses_by_direction_mₑ": {"in the ab plane": 1.9, "along c": 3.6}, "hole_density_of_states_mass_mₑ": 3.7, "effective_density_of_valence_states_at_300_K_per_cm3": 1.8e+20, "valence_top_at": "near k = (0.25, 0, 0.01)", "distance_to_the_next_valence_band_of_its_spin_eV": 0.0, "distance_to_the_valence_top_of_the_other_spin_eV": 0.26}, "ground_state": {"method": "r²SCAN", "program": "dft", "energy_above_hull_meV_per_atom": 66, "magnetic_order": "ferrimagnetic", "kind_of_order_is_decided_in_this_method": false}, "notes_on_the_results": {"notes": ["The gap of these bands, 0.20 eV, is well under HSE06's, 1.55, but HSE06 can overstate the gaps of such compounds, so either may be the nearer.", "The real crystal may be a metal, without these band edges.", "The remaining notes are on the crystal's structure and ground state.", "The magnetic order is undecided, since the lowest states are too close to rank with confidence.", "Without a U, the gap in r²SCAN of a compound with moments on an open d shell can be several times too narrow."], "on_the_method": {"known_error": "We have no test on magnets or on bands as narrow as its electrons', whose masses depend strongly on the functional, and whose real carriers often hop as small polarons."}}, "run_times": {"this_property": ["r²SCAN single point with band energies, 6 runs (18 atoms, 196 k-points, spin-polarised): from 17 s (bands at 40 k-points) to 2.0 min (bands at 320 k-points) on 16 vCPUs, summing to 5.4 min.", "r²SCAN single point with band energies (18 atoms, 196 k-points, bands at 2 k-points, spin-polarised): 54 s on 4 vCPUs (Intel Xeon).", "BoltzTraP2, band interpolation and Boltzmann transport (18 atoms, 8 bands, 546 irreducible k-points): 25 s on 4 vCPUs (AMD EPYC).", "Together these used 91 vCPU-minutes."]}}